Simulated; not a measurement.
{"formula": "Li4RhIn", "space_group": "P2_1/m", "property": "plasma frequency and Fermi velocity", "method": {"name": "r²SCAN", "program": "The DFT code and BoltzTraP2 26.3.1", "known_error": "In our tests on 28 metals, its plasma frequencies missed the measured ones by 13% in the median and were mostly too high, most of all in the magnets Fe and FeSn, at 1.7 and 2.6 times the measured."}, "notes": ["BoltzTraP2 interpolated the bands from 6294 irreducible k-points. The sums over the Fermi surface are at 300 K, without spin–orbit coupling. The plasma frequency is Drude's, unscreened. All electrons are taken to have one mean free path λ, which isn't calculated. Correlations that make electrons heavier are left out."], "caution": "The crystal's structure or ground state is in some doubt; see the notes after the results.", "values": {"plasma_frequency_eV": 4.21, "rms_fermi_velocity_1e5_m_per_s": 5.16, "resistivity_times_mean_free_path_1e-16_ohm_m2": 15.3, "lowest_plasma_frequency_eV": 2.87, "highest_plasma_frequency_eV": 5.2, "resistivity_times_mean_free_path_along_best_axis_1e-16_ohm_m2": 9.84, "resistivity_times_mean_free_path_along_worst_axis_1e-16_ohm_m2": 33.1}, "structure": {"cell": {"a": 5.379, "b": 4.439, "c": 8.199, "beta": 108.88}, "sites": [["Li", "2e", 0.0989, 0.25, 0.0674], ["Li", "2e", 0.1674, 0.25, 0.4025], ["Li", "2e", 0.6263, 0.25, 0.0956], ["Li", "2e", 0.7313, 0.25, 0.4242], ["Rh", "2e", 0.1062, 0.25, 0.7445], ["In", "2e", 0.6027, 0.25, 0.7411]], "relaxed_in": "r²SCAN", "starting_structure": "a calculated one from the Alexandria database"}, "ground_state": {"method": "r²SCAN", "program": "dft", "energy_above_hull_meV_per_atom": 29, "magnetic_order": "none"}, "notes_on_the_results": {"notes": ["The plasma frequency is 5.20 eV at 4° from a, 4.22 along b and 2.87 at 4° from the normal to the ab plane, with a root mean square of 4.21. On their own k-mesh, these sums have 0.39 states per eV and atom at the Fermi level.", "The resistivity times λ is 9.84 × 10⁻¹⁶ Ω m² at 3° from a, 15.7 along b and 33.1 at 3° from the normal to the ab plane, with a harmonic mean of 15.3.", "The remaining notes are on the crystal's structure and ground state.", "The crystal's relaxation moved far from the starting structure."]}, "run_times": {"this_property": ["r²SCAN single point with band energies, 13 runs (12 atoms, 252 k-points): from 6 s (bands at 308 k-points) to 98 s (bands at 1,574 k-points) on 16 vCPUs, summing to 5.5 min.", "BoltzTraP2, band interpolation and Boltzmann transport, 4 runs (12 atoms, 7 bands): from 7 s (112 irreducible k-points) to 36 s (2,290 irreducible k-points) on 4 vCPUs (AMD EPYC), summing to 58 s.", "BoltzTraP2, band interpolation and Boltzmann transport (12 atoms, 7 bands, 6,294 irreducible k-points): 1.8 min on 32 vCPUs (AMD EPYC).", "Together these used 2.5 vCPU-hours."]}}